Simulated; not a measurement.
{"formula": "TaRuSb", "space_group": "F-43m", "property": "surface energy and band edges", "of": {"face": "(1 0 0)", "terminations": ["Ru, with TaSb at 1.54 Å beneath it as cut", "TaSb, with Ru at 1.54 Å beneath it as cut"]}, "method": {"name": "r²SCAN on a slab", "program": "dft"}, "notes": ["The cut breaks 10.6 Ru–Sb (2.66 Å), 10.6 Ta–Ru (2.66 Å) and 10.6 Ta–Sb (3.08 Å) bonds per nm², for the two new faces together.", "The slab's two sides differ, so its energy and stress are their means, and any pair of numbers is in the order of the terminations.", "The slab is bare and stoichiometric. A learned potential (PET-OMat) chose its cut.", "The values leave out spin–orbit coupling."], "caution": "Some of these results are doubtful; see the notes after them.", "structure": {"cell": {"a": 6.153}, "sites": [["Ta", "4a", 0, 0, 0], ["Ru", "4c", 0.25, 0.25, 0.25], ["Sb", "4b", 0.5, 0.5, 0.5]], "relaxed_in": "r²SCAN", "starting_structure": "a calculated one from the Materials Project", "slab": {"atoms": 42, "thickness_A": 21.5, "surface_cell": {"a": 6.15, "b": 6.15, "gamma": 90.0}}}, "values": {"mean_surface_energy_J_per_m2": null, "ionisation_energy_eV": null, "electron_affinity_eV": null}, "ground_state": {"method": "r²SCAN", "program": "dft", "energy_above_hull_meV_per_atom": 0, "magnetic_order": "none"}, "notes_on_the_results": {"notes": ["As cut, the slab has an electric field inside, from a polar cut or from charge that passes between its sides, and it wasn't relaxed. Another termination of this face needn't have one. Such a field tilts a slab's levels, and makes its energy depend on its thickness. So its figures are unreliable, and none is given as a value.", "The remaining notes are on the crystal's structure and ground state.", "Without spin–orbit coupling, a narrow gap in r²SCAN of a compound of Sb, Te, Hg or Tl can be too wide as well as too narrow."], "on_the_method": {"known_error": "None applies, since it gives no value."}}, "run_times": {"this_property": ["The learned potential PET-OMat, first guess at the structure, which DFT may not use (3 atoms): 7 s on 4 vCPUs (Intel Xeon).", "The learned potential PET-OMat, screening and relaxations of candidate slabs, 3 runs (at most 128 atoms): from 23 s (1 face) to 2.0 min (7 faces) on 16 vCPUs (AMD EPYC), summing to 2.9 min.", "r²SCAN relaxation in a fixed cell, 3 runs (cell with vacuum): from 28 s (12 atoms, 16 k-points, 6 steps) to 84 s (21 atoms, 12 k-points, 5 steps) on 4 vCPUs (Intel Xeon), summing to 2.8 min.", "r²SCAN relaxation in a fixed cell, 4 runs (cell with vacuum): from 12 s (18 atoms, 36 k-points, 5 steps) to 53 s (42 atoms, 36 k-points, 2 steps) on 16 vCPUs (AMD EPYC), summing to 2.2 min.", "r²SCAN relaxation in a fixed cell (30 atoms, 36 k-points, cell with vacuum, 4 steps): 5 s on one H100 GPU.", "r²SCAN single point, 8 runs (cell with vacuum): from 13 s (21 atoms, 35 k-points) to 1.7 min (30 atoms, 81 k-points) on 16 vCPUs, summing to 5.7 min.", "r²SCAN single point, 11 runs: from 6 s (3 atoms, 175 k-points) to 43 s (30 atoms, 16 k-points, cell with vacuum) on 4 vCPUs, summing to 3.7 min.", "r²SCAN single point with band energies (30 atoms, 35 k-points, bands at 26 k-points, cell with vacuum): 53 s on 16 vCPUs (AMD EPYC).", "r²SCAN single point with band energies, 2 runs (3 atoms, bands at 1 k-point): 5 s (6×6×6 k-mesh) and 5 s (5×5×5 k-mesh) on 4 vCPUs (AMD EPYC).", "HSE06 single point with band energies (3 atoms, 6×6×6 k-mesh, bands at 3 k-points): 10 s on 16 vCPUs (Intel Xeon 6975P-C).", "HSE06 single point, 3 runs (cell with vacuum): from 58 s (12 atoms, 25 k-points) to 42 min (30 atoms, 16 k-points) on 16 vCPUs (AMD EPYC), summing to 47 min.", "Together these used 16 vCPU-hours and 5 s of an H100.", "These runs were for 4 cuts of its faces together."]}}